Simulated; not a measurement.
{"formula": "CaZnOS", "space_group": "Cmc2_1", "property": "second-order optical susceptibility", "method": {"name": "r²SCAN perturbation theory to third order, for the electrons at low frequency with the ions held", "program": "The DFT code, with our own scripts for the figures over directions", "known_error": "In our tests on 17 crystals with gaps over 1.5 eV in r²SCAN, a main entry was typically 15% from the one measured with infrared light and at worst 3 times it, in NaNO₂, and small entries were far rougher."}, "notes": ["The response has local fields but no excitons, and keeps r²SCAN's own gap, which is about 3.2 eV on its k-mesh, though a mesh can miss the band edges.", "d is half of χ⁽²⁾, in Voigt's notation with x, y and z along a, b and c. Symmetry, and Kleinman's at low frequency, gives the entries that aren't listed, and all change sign in the inverted crystal.", "A powder's d is Kurtz and Perry's root mean square over orientations, which ignores phase matching. The largest d is a size, without its sign.", "Miller's ratio is the powder's d over the cube of the mean linear susceptibility.", "r²SCAN can make the gap of an oxide of Zn far too narrow and the electrons' response too large, as in our tests it made ZnO's d₃₃ three times what Zu et al. (arXiv:2304.14532) measured.", "The remaining notes are on the crystal's structure and ground state.", "The gap in r²SCAN is typically 20 to 30% too narrow, by our tests."], "structure": {"cell": {"a": 3.75, "b": 13.137, "c": 5.711}, "sites": [["Ca", "4a", 0, 0.1581, 0], ["Zn", "4a", 0, 0.4357, 0.0911], ["O", "4a", 0, 0.4348, 0.4376], ["S", "4a", 0, 0.1671, 0.495]], "relaxed_in": "r²SCAN", "starting_structure": "a calculated one from the Open Quantum Materials Database"}, "values": {"powder_d_pm_per_V": 1.15, "largest_d_with_pump_and_harmonic_polarised_alike_pm_per_V": 2.51, "light_polarised_for_that_d": "along c", "d_pm_per_V": {"d33": 2.51, "d31": -1.14, "d32": -0.06}, "refractive_indices_for_light_polarised": {"along a": 2.166, "along b": 2.038, "along c": 2.022}, "miller_ratio_pm_per_V": 0.032}, "ground_state": {"method": "r²SCAN", "program": "dft", "energy_above_hull_meV_per_atom": 24, "magnetic_order": "none"}, "notes_on_the_results": {"notes": ["The remaining notes are on the crystal's structure and ground state.", "Another structure of this formula, one from the Materials Project in space group P6_3mc, lies 19 meV per atom below the crystal."]}, "run_times": {"this_property": ["r²SCAN DFPT Raman tensors and χ⁽²⁾ with their ground state (8 atoms, 48 k-points, 486-point k-mesh for the density and further k-points of its own for the field's response): 3.8 min on 16 vCPUs (Intel Xeon)."]}}